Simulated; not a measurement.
{"formula": "CaGe4O9", "space_group": "C2", "property": "surface energy and band edges", "of": {"face": "(0 0 1)", "terminations": ["O, with GeO2 at 0.41 Å and Ge at 1.19 Å beneath it as cut", "O, with Ge at 1.19 Å beneath it as cut"]}, "method": {"name": "r²SCAN on a slab, with HSE06 for the band edges that are marked so", "program": "dft", "known_error": "In our tests on ten faces, ionisation energies were on average 0.4 eV off in HSE06 and 0.8 in r²SCAN, and up to 1.1 and 1.7 too low (MgO), and seven faces' affinities 0.3 and 0.4 eV off on average, and up to 0.9 and 1.2; the surface energy is untested."}, "notes": ["The cut parts groups that share a corner in the crystal, and leaves the bridging O on only one of them. Such a face may bond again in a way that wasn't found, and lie much lower.", "The band edges are the crystal's own, and leave out the face's states in the gap, which either side may hold.", "The cut isn't flat, but goes round some atoms.", "The cut breaks 10.0 Ge–O (1.75 to 1.87 Å) and 2.5 Ca–O (2.57 Å) bonds per nm², for the two new faces together.", "The slab's two sides differ, so its energy and stress are their means, and any pair of numbers is in the order of the terminations.", "The slab is bare and stoichiometric. A learned potential (PET-OMat) chose its cut and starting positions, from which r²SCAN relaxed it, with its middle held. A reconstruction may have been missed.", "The remaining notes are on the crystal's structure and ground state.", "The gap in r²SCAN is typically 20 to 30% too narrow, by our tests."], "caution": "Some of these results are doubtful; see the notes after them.", "values": {"mean_surface_energy_J_per_m2": 1.36, "ionisation_energy_eV": [8.54, 8.18], "electron_affinity_eV": [4.55, 4.19], "ionisation_energy_hse06_eV": [9.36, 9.03], "electron_affinity_hse06_eV": [4.2, 3.86], "filled_surface_states_above_valence_top_eV": 1.03, "empty_surface_states_below_conduction_bottom_eV": 0.81, "mean_tensile_surface_stress_averaged_over_directions_N_per_m": 1.8, "outer_atoms_move_out_from_slab_middle_A": [{"O": 0.1}, {"O": -0.67}]}, "structure": {"cell": {"a": 7.208, "b": 11.119, "c": 4.715, "beta": 116.13}, "sites": [["Ca", "2a", 0, 0, 0], ["Ge", "2a", 0, 0.6865, 0], ["Ge", "2b", 0, 0.5105, 0.5], ["Ge", "4c", 0.2249, 0.286, 0.3173], ["O", "2a", 0, 0.2295, 0], ["O", "4c", 0.1051, 0.8168, 0.8467], ["O", "4c", 0.1441, 0.5718, 0.8755], ["O", "4c", 0.2017, 0.4211, 0.4918], ["O", "4c", 0.2218, 0.6731, 0.4023]], "relaxed_in": "r²SCAN", "starting_structure": "a calculated one from the Open Quantum Materials Database", "slab": {"atoms": 70, "thickness_A": 21.2, "surface_cell": {"a": 6.63, "b": 6.63, "gamma": 114.1}}}, "ground_state": {"method": "r²SCAN", "program": "dft", "energy_above_hull_meV_per_atom": 27, "magnetic_order": "none"}, "notes_on_the_results": {"notes": ["Relaxing forms new Ge–O bonds of 1.80 Å in place of severed ones.", "It moves O atoms by up to 1.3 Å, so the values are of a face that has rearranged, and may no longer end as it was cut.", "The face's states suggest that broken Ge–O bonds are left dangling, and a face that rebonds can have a far lower energy and other band edges.", "The surface stress isn't converged with thickness: a thinner slab gives 2.1 N/m."]}, "run_times": {"this_property": ["The learned potential PET-OMat, first guess at the structure, which DFT may not use (14 atoms): 8 s on 4 vCPUs (Intel Xeon).", "The learned potential PET-OMat, screening and relaxations of candidate slabs, 5 runs (at most 128 atoms): from 1.8 min (1 face) to 11 min (12 faces) on 16 vCPUs, summing to 21 min.", "r²SCAN relaxation in a fixed cell, 6 runs (cell with vacuum): from 44 s (42 atoms, 9 k-points, 6 steps) to 97 s (42 atoms, 9 k-points, 13 steps) on 16 vCPUs (AMD EPYC), summing to 6.7 min.", "r²SCAN single point, 22 runs: from 19 s (56 atoms, 6 k-points, cell with vacuum) to 6.8 min (84 atoms, 54 k-points, cell with vacuum) on 16 vCPUs (AMD EPYC), summing to 32 min.", "r²SCAN single point, 7 runs: from 9 s (14 atoms, 80 k-points) to 89 s (42 atoms, 4 k-points, cell with vacuum) on 4 vCPUs (AMD EPYC), summing to 3.8 min.", "r²SCAN single point with band energies, 3 runs (cell with vacuum): from 81 s (70 atoms, 9 k-points, bands at 20 k-points) to 2.7 min (70 atoms, 16 k-points, bands at 20 k-points) on 16 vCPUs (AMD EPYC), summing to 6.0 min.", "r²SCAN single point with band energies, 2 runs (14 atoms, bands at 1 k-point): 8 s (36 k-points) and 9 s (45 k-points) on 4 vCPUs (AMD EPYC).", "HSE06 single point with band energies (14 atoms, 36 k-points, bands at 3 k-points): 29 s on 16 vCPUs (AMD EPYC).", "HSE06 single point, 3 runs (cell with vacuum): from 7.4 min (42 atoms, 4 k-points) to 27 min (56 atoms, 6 k-points) on 16 vCPUs (AMD EPYC), summing to 44 min.", "Together these used 30 vCPU-hours.", "These runs were for 7 cuts of its faces together."]}}